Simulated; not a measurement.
{"formula": "Sc3Ag2Al4", "space_group": "C2/m", "property": "plasma frequency and Fermi velocity", "method": {"name": "r²SCAN", "program": "The DFT code and BoltzTraP2 26.3.1", "known_error": "In our tests on 28 metals, its plasma frequencies missed the measured ones by 13% in the median and were mostly too high, most of all in the magnets Fe and FeSn, at 1.7 and 2.6 times the measured."}, "notes": ["BoltzTraP2 interpolated the bands from 2664 irreducible k-points. The sums over the Fermi surface are at 300 K, without spin–orbit coupling. The plasma frequency is Drude's, unscreened. All electrons are taken to have one mean free path λ, which isn't calculated. Correlations that make electrons heavier are left out."], "values": {"plasma_frequency_eV": 3.62, "rms_fermi_velocity_1e5_m_per_s": 3.89, "resistivity_times_mean_free_path_1e-16_ohm_m2": 15.7, "lowest_plasma_frequency_eV": 3.15, "highest_plasma_frequency_eV": 3.98, "resistivity_times_mean_free_path_along_best_axis_1e-16_ohm_m2": 13.3, "resistivity_times_mean_free_path_along_worst_axis_1e-16_ohm_m2": 19.5}, "structure": {"cell": {"a": 10.107, "b": 4.502, "c": 8.384, "beta": 118.16}, "sites": [["Sc", "2a", 0, 0, 0], ["Sc", "4i", 0.3353, 0, 0.3333], ["Ag", "4i", 0.3865, 0, 0.7199], ["Al", "4i", 0.0458, 0, 0.3786], ["Al", "4i", 0.2655, 0, 0.9313]], "relaxed_in": "r²SCAN", "starting_structure": "a calculated one from the Alexandria database"}, "ground_state": {"method": "r²SCAN", "program": "dft", "energy_above_hull_meV_per_atom": 25, "magnetic_order": "none"}, "notes_on_the_results": {"notes": ["The plasma frequency is 3.98 eV normal to the bc plane, 3.69 along c and 3.15 along b, with a root mean square of 3.62. On their own k-mesh, these sums have 0.62 states per eV and atom at the Fermi level.", "The resistivity times λ is 13.3 × 10⁻¹⁶ Ω m² at 2° from the normal to the bc plane, 15.5 at 2° from c and 19.5 along b, with a harmonic mean of 15.7."]}, "run_times": {"this_property": ["r²SCAN single point with band energies, 8 runs (9 atoms, 288 k-points): from 7 s (bands at 320 k-points) to 22 s (bands at 1,332 k-points) on 16 vCPUs, summing to 99 s.", "BoltzTraP2, band interpolation and Boltzmann transport, 4 runs (9 atoms, 6 bands): from 3 s (128 irreducible k-points) to 35 s (2,664 irreducible k-points) on 4 vCPUs (Intel Xeon), summing to 48 s.", "Together these used 30 vCPU-minutes."]}}